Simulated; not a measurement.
{"subject": "A step of wet etching: the Si–O bond of Si(OH)₂–O in the ring Si(OH)₂O(Si(OH)₂O)₂, attacked in water by water, with 3 further water molecules", "context": "The cluster is a free molecule that stands for one site of strained SiO₂, with no lattice to hold it. The etchant is met in rinses and every aqueous bath. Clusters and etchants are crossed systematically, so this needn't be a workable etch, and one step's rate isn't a film's etch rate.", "cluster_smiles": "O[Si]1(O)O[Si](O)(O)[O:2][Si:1](O)(O)O1", "etchant_smiles": "[OH2:3]", "numbered_atoms": "1 is the centre, 2 leaves it, and 3 or an atom like it attacks. Protons on N, O, S and halogens are free to move, so the names are of the starting forms.", "total_charge": 0, "method": {"search": "A learned potential (OrbMol-v2), with a correction for the solvent that we fitted to DFT, searched at random for the complexes, intermediates and saddles, with protons passing directly or by way of the other molecules. It kept only paths on which the named etchant breaks the named bond, though a water may bind the centre too, and which leave the cluster's other bonds whole. So an attack by another of the molecules, on another bond or on a capping group may be faster. Most of that search ran on a quicker network that we taught to copy the potential, which then refined the lowest. All structures are closed shells, so no path by way of radicals, or of the solid's own electrons and holes, was searched.", "structures_and_vibrations": "B3LYP-D4 in PySCF, in a C-PCM continuum of water with SMD's radii (but at least 2 Å for metals), then converged the lowest candidates, followed each saddle downhill to both its ends by relaxations in short steps, and gave the vibrations, by differences of its forces. Its basis is def2-SVP on H to F, and def2-TZVP on heavier atoms without the main groups' f functions, with diffuse functions on N, chalcogens and halogens. Every structure, vibration and energy here is from DFT or beyond. ", "energies": "Final energies are single points by PySCF, in the def2-TZVPD basis with density fitting, in SMD's continuum of water at 25 °C, with SMD18's radii for Br and I and at least 2 Å for each metal. Elements past Kr have def2's scalar-relativistic core potentials, and there is no other relativity, no spin–orbit coupling and no counterpoise correction. The second continuum is C-PCM, with 1.2 times the van der Waals radii (1.32 Å for H, and at least 2.4 Å for metals) and no surface tensions. The values in a vacuum are on the same structures. There most ions with two or more negative charges don't bind their last electrons, which only the basis holds in. CCSD(T) is a composite estimate of its basis limit in a vacuum, with ωB97M-V's solvation energy added: Hartree–Fock in quadruple zeta, MP2's correlation extrapolated from triple and quadruple zeta (both by PySCF), and Psi4's DLPNO-CCSD(T) less its local MP2 in triple zeta, with its normal cut-offs, but for a tight one on pairs and looser ones on triples. The bases are jun-cc-pV(n+d)Z for H, B to F and Al to Cl, cc-pwCVnZ for the d block, and aug-cc-pwCVnZ less its highest diffuse shell for the heavier p block, with core potentials from Cu on. The d block's outer cores and the heavier p block's d shells are correlated, and other cores are frozen. On 14 small reactions of ours, the local approximation was 0.014 eV (0.6% of their mean size) from canonical CCSD(T) on average, and at most 0.04 eV (3%), and bound every complex a little too weakly.", "charges_and_bond_orders": "Charges, Wiberg's bond orders (both in intrinsic atomic orbitals) and frontier levels are ωB97M-V's in SMD. Atoms are numbered by their lines in that point's own structure, and angles are in degrees.", "free_energies": "A free energy adds to each method's energy the zero-point and thermal terms of a rigid rotor and harmonic oscillator, with Grimme's free-rotor entropy for soft modes, at 1 mol/L. Each state is the lowest arrangement that was found for it, with no symmetry number or entropy of conformers, so values are for one bond. Changes of conformer and of hydrogen bonds, the moves of protons away from an intermediate's centre or within the reactants' and products' complexes, and a metal's uptake of water are all taken to be fast.", "barriers_and_rates": "The barrier is the largest rise in free energy along the path, from the separate reactants, their complex, or any intermediate that is reached before that rise's top. B3LYP-D4, with estimated thermal terms, judges which minima off the path are so reached. But where such a minimum seemed deep enough to raise the barrier, and its way in lay within about 30 kJ/mol of that top, ωB97M-V at 25 °C settles it for all methods. Every method's barrier is along the path that is lowest by ωB97M-V, which needn't be its own lowest. Rates are Eyring's, with no tunnelling or recrossing. The continuum is that of pure water at 25 °C at every temperature, which is a rough stand-in for a hot or concentrated bath, and its own entropy is counted in the energy. Bringing molecules together costs a gas's entropy here, so a barrier from the separate reactants probably grows too fast with temperature, by roughly 15 kJ/mol in 100 K, and these rates give no reliable activation energy."}, "known_errors": "These calculations missed their check against measurements, in every method. On 31 measured rates of molecules in water, ωB97M-V's barriers are 13 kJ/mol (17%) off on average, which is over a hundredfold in rate. It orders 49 of 53 clearly different pairs of molecules' rates rightly, but its differences are about as far off as the measured ones are large. Against 19 etch rates of Si, Ge and their compounds, each taken as one site's barrier, it's 27 kJ/mol (30%) off, and orders only 16 of 21 clear pairs rightly, so it doesn't predict selectivities. Its 22 activation energies are 30 kJ/mol (51%) too low on average. No molecule tested an oxidation, fluoride's attack on Si, or any bond of Si or Ge but Si–O, and nothing tested HfO₂, ZrO₂, a low-k film or any III–V compound but AlN. For Si–O bonds, ωB97M-V's barriers are 13 kJ/mol (19%) too high on average for four methylsiloxanes with H₃O⁺ and OH⁻, but 30 (30%) too low against six etch rates of silica. In our own tests, three new searches in place of the one, with an earlier and less thorough way of following them up, moved 102 barriers by 4 kJ/mol (6%) on average, 13 of them by over 10, and by at most 26. Converging and vibrating the structures again in a triple-zeta basis on every atom moved 21 smaller cases' barriers by 1.2 kJ/mol (1.4%) on average, and by at most 4. The forces leave out the grid's response. Adding it, on a finer grid, moved 34 structures' free energies by 0.3 kJ/mol on average (0.4% of a typical barrier), and by at most 3.", "separate_reactants": {"about": "The zero of every level is the cluster alone at 1 mol/L, and the etchant together with its waters at 13.8 mol/L, which is pure water's 55.3 shared among such clusters, each in the continuum.", "cluster": {"centre": "Si9", "centre's_charge": 1.97, "centre's_neighbours": [{"atoms": "Si9–O8", "group": "O(Si), which leaves", "length_ang": 1.641, "bond_order": 0.7, "charge": -1.02, "hydrogen_bonds_accepted": 0}, {"atoms": "Si9–O10", "group": "OH", "length_ang": 1.623, "bond_order": 0.78, "charge": -0.9, "hydrogen_bonds_accepted": 0, "angle_from_the_leaving_atom": 112}, {"atoms": "Si9–O11", "group": "OH", "length_ang": 1.623, "bond_order": 0.77, "charge": -0.9, "hydrogen_bonds_accepted": 0, "angle_from_the_leaving_atom": 112}, {"atoms": "Si9–O12", "group": "O(Si)", "length_ang": 1.641, "bond_order": 0.7, "charge": -1.03, "hydrogen_bonds_accepted": 0, "angle_from_the_leaving_atom": 105}], "highest_filled_eV": -11.566, "lowest_empty_eV": 0.391}, "etchant_with_its_waters": {"molecules": "4 H₂O", "highest_filled_eV": -11.552}}, "mechanism": "associative: the centre takes a new group, and the bond breaks afterwards", "lowest_path_found": [{"point": "the reactants' complex", "molecules": "Si₃H₆O₉ + 4 H₂O", "free_energy_at_25_C_kJ_per_mol": {"ωB97M-V": -5.1, "PBE0-D3(BJ)": -8.7, "r²SCAN-D4": -10.0, "LC-ωPBE-D3(BJ)": -1.8, "ωB97M-V in C-PCM": -5.0}, "energy_without_thermal_terms_by_ωB97M-V_kJ_per_mol": -71.0, "centre": "Si9", "centre's_charge": 1.95, "centre's_neighbours": [{"atoms": "Si9–O8", "group": "O(Si), which leaves", "length_ang": 1.637, "bond_order": 0.7, "charge": -1.03, "hydrogen_bonds_accepted": 0}, {"atoms": "Si9–O10", "group": "OH", "length_ang": 1.623, "bond_order": 0.79, "charge": -0.92, "hydrogen_bonds_accepted": 0, "angle_from_the_leaving_atom": 110}, {"atoms": "Si9–O11", "group": "OH", "length_ang": 1.632, "bond_order": 0.75, "charge": -0.89, "hydrogen_bonds_accepted": 1, "angle_from_the_leaving_atom": 111}, {"atoms": "Si9–O12", "group": "O(Si)", "length_ang": 1.634, "bond_order": 0.71, "charge": -1.03, "hydrogen_bonds_accepted": 0, "angle_from_the_leaving_atom": 106}]}, {"point": "saddle 1", "what": "Between the two ends of its descents, Si9–O13 forms, H24 moves from O13 to O15 and H28 moves from O15 to O14.", "unstable_mode_per_cm": "577i", "that_mode_mostly_changes": ["O14–H28", "O15–H28"], "free_energy_at_25_C_kJ_per_mol": {"ωB97M-V": 72.5, "PBE0-D3(BJ)": 64.6, "r²SCAN-D4": 55.6, "LC-ωPBE-D3(BJ)": 70.2, "ωB97M-V in C-PCM": 82.5}, "energy_without_thermal_terms_by_ωB97M-V_kJ_per_mol": 4.2, "note": "By ωB97M-V, with the thermal terms, it lies under a neighbouring minimum, and so is no barrier from that side.", "centre": "Si9", "centre's_charge": 1.87, "centre's_neighbours": [{"atoms": "Si9–O8", "group": "O(Si), which leaves", "length_ang": 1.693, "bond_order": 0.62, "charge": -1.02, "hydrogen_bonds_accepted": 0}, {"atoms": "Si9–O10", "group": "OH", "length_ang": 1.7, "bond_order": 0.65, "charge": -0.87, "hydrogen_bonds_accepted": 1, "angle_from_the_leaving_atom": 121}, {"atoms": "Si9–O11", "group": "OH", "length_ang": 1.676, "bond_order": 0.71, "charge": -0.92, "hydrogen_bonds_accepted": 0, "angle_from_the_leaving_atom": 117}, {"atoms": "Si9–O12", "group": "O(Si)", "length_ang": 1.752, "bond_order": 0.55, "charge": -1.03, "hydrogen_bonds_accepted": 0, "angle_from_the_leaving_atom": 93}, {"atoms": "Si9–O13", "group": "OH", "length_ang": 1.814, "bond_order": 0.51, "charge": -0.88, "hydrogen_bonds_accepted": 1, "angle_from_the_leaving_atom": 89}], "other_changing_bonds": [{"atoms": "O13–H24", "length_ang": 1.511, "bond_order": 0.21}, {"atoms": "O14–H28", "length_ang": 1.231, "bond_order": 0.4}, {"atoms": "O15–H24", "length_ang": 1.04, "bond_order": 0.63}, {"atoms": "O15–H28", "length_ang": 1.191, "bond_order": 0.44}]}, {"point": "intermediate 1", "what": "an adduct", "molecules": "Si₃H₇O₁₀⁻ + H₃O⁺ + 2 H₂O", "free_energy_at_25_C_kJ_per_mol": {"ωB97M-V": 73.5, "PBE0-D3(BJ)": 67.2, "r²SCAN-D4": 60.2, "LC-ωPBE-D3(BJ)": 72.4, "ωB97M-V in C-PCM": 83.6}, "energy_without_thermal_terms_by_ωB97M-V_kJ_per_mol": -0.9, "centre": "Si9", "centre's_charge": 1.87, "centre's_neighbours": [{"atoms": "Si9–O8", "group": "O(Si), which leaves", "length_ang": 1.696, "bond_order": 0.62, "charge": -1.02, "hydrogen_bonds_accepted": 0}, {"atoms": "Si9–O10", "group": "OH", "length_ang": 1.679, "bond_order": 0.7, "charge": -0.92, "hydrogen_bonds_accepted": 0, "angle_from_the_leaving_atom": 117}, {"atoms": "Si9–O11", "group": "OH", "length_ang": 1.704, "bond_order": 0.64, "charge": -0.87, "hydrogen_bonds_accepted": 1, "angle_from_the_leaving_atom": 120}, {"atoms": "Si9–O12", "group": "O(Si)", "length_ang": 1.773, "bond_order": 0.54, "charge": -1.04, "hydrogen_bonds_accepted": 0, "angle_from_the_leaving_atom": 93}, {"atoms": "Si9–O13", "group": "OH", "length_ang": 1.775, "bond_order": 0.54, "charge": -0.9, "hydrogen_bonds_accepted": 1, "angle_from_the_leaving_atom": 90}]}, {"point": "saddle 2", "what": "Between the two ends of its descents, Si9–O8 breaks and H25 moves from O14 to O8.", "unstable_mode_per_cm": "341i", "that_mode_mostly_changes": ["O8–H25", "O14–H25"], "free_energy_at_25_C_kJ_per_mol": {"ωB97M-V": 81.2, "PBE0-D3(BJ)": 77.8, "r²SCAN-D4": 68.7, "LC-ωPBE-D3(BJ)": 80.8, "ωB97M-V in C-PCM": 88.5}, "energy_without_thermal_terms_by_ωB97M-V_kJ_per_mol": 18.5, "centre": "Si9", "centre's_charge": 1.88, "centre's_neighbours": [{"atoms": "Si9–O8", "group": "O(Si), which leaves", "length_ang": 1.902, "bond_order": 0.41, "charge": -0.95, "hydrogen_bonds_accepted": 1}, {"atoms": "Si9–O10", "group": "OH", "length_ang": 1.732, "bond_order": 0.62, "charge": -0.96, "hydrogen_bonds_accepted": 0, "angle_from_the_leaving_atom": 174}, {"atoms": "Si9–O11", "group": "OH", "length_ang": 1.67, "bond_order": 0.72, "charge": -0.91, "hydrogen_bonds_accepted": 0, "angle_from_the_leaving_atom": 84}, {"atoms": "Si9–O12", "group": "O(Si)", "length_ang": 1.668, "bond_order": 0.66, "charge": -1.02, "hydrogen_bonds_accepted": 0, "angle_from_the_leaving_atom": 91}, {"atoms": "Si9–O15", "group": "OH", "length_ang": 1.706, "bond_order": 0.63, "charge": -0.85, "hydrogen_bonds_accepted": 2, "angle_from_the_leaving_atom": 85}], "other_changing_bonds": [{"atoms": "O8–H25", "length_ang": 1.298, "bond_order": 0.33}, {"atoms": "O14–H25", "length_ang": 1.137, "bond_order": 0.49}]}, {"point": "the products' complex", "molecules": "Si₃H₈O₁₀ + 3 H₂O", "free_energy_at_25_C_kJ_per_mol": {"ωB97M-V": 6.4, "PBE0-D3(BJ)": 1.2, "r²SCAN-D4": -2.4, "LC-ωPBE-D3(BJ)": 8.2, "ωB97M-V in C-PCM": 8.3}, "energy_without_thermal_terms_by_ωB97M-V_kJ_per_mol": -53.8, "centre": "Si9", "centre's_charge": 1.96, "centre's_neighbours": [{"atoms": "Si9–O8", "group": "OH(Si), which leaves", "length_ang": 4.157, "bond_order": 0, "charge": -0.91, "hydrogen_bonds_accepted": 1}, {"atoms": "Si9–O10", "group": "OH", "length_ang": 1.633, "bond_order": 0.76, "charge": -0.91, "hydrogen_bonds_accepted": 0}, {"atoms": "Si9–O11", "group": "OH", "length_ang": 1.626, "bond_order": 0.78, "charge": -0.93, "hydrogen_bonds_accepted": 0}, {"atoms": "Si9–O12", "group": "O(Si)", "length_ang": 1.632, "bond_order": 0.7, "charge": -1.02, "hydrogen_bonds_accepted": 0}, {"atoms": "Si9–O16", "group": "OH", "length_ang": 1.634, "bond_order": 0.73, "charge": -0.9, "hydrogen_bonds_accepted": 1}], "imaginary_modes_counted_as_real_per_cm": ["12i"]}], "barrier": {"at_25_C_kJ_per_mol": {"ωB97M-V": 86.4, "PBE0-D3(BJ)": 86.5, "r²SCAN-D4": 78.7, "LC-ωPBE-D3(BJ)": 82.7, "ωB97M-V in C-PCM": 93.5}, "range_over_the_methods_kJ_per_mol": 14.8, "that_range_as_percent_of_ωB97M-V's_barrier": 17, "by_ωB97M-V_it_runs": "from the reactants' complex to saddle 2", "its_parts_by_ωB97M-V_kJ_per_mol": {"energy_in_a_vacuum": 73.0, "the_continuum": 16.4, "zero_point_energy": -6.9, "thermal_enthalpy": -3.9, "minus_T_times_entropy": 7.7}, "the_same_rise_by_the_structures'_B3LYP-D4_kJ_per_mol": 93.6}, "rates": [{"celsius": 25, "barrier_by_ωB97M-V_kJ_per_mol": 86.4, "log10_of_the_rate_per_second_in_pure_water": {"ωB97M-V": -2.3, "PBE0-D3(BJ)": -2.4, "r²SCAN-D4": -1.0, "LC-ωPBE-D3(BJ)": -1.7, "ωB97M-V in C-PCM": -3.6}}, {"celsius": 80, "barrier_by_ωB97M-V_kJ_per_mol": 92.5, "log10_of_the_rate_per_second_in_pure_water": {"ωB97M-V": -0.8, "PBE0-D3(BJ)": -0.3, "r²SCAN-D4": 1.0, "LC-ωPBE-D3(BJ)": -0.8, "ωB97M-V in C-PCM": -1.9}}, {"celsius": 160, "barrier_by_ωB97M-V_kJ_per_mol": 109.0, "log10_of_the_rate_per_second_in_pure_water": {"ωB97M-V": -0.2, "PBE0-D3(BJ)": 0.2, "r²SCAN-D4": 1.3, "LC-ωPBE-D3(BJ)": -0.1, "ωB97M-V in C-PCM": -1.1}}], "another_path": {"mechanism": "associative: the centre takes a new group, and the bond breaks afterwards", "points": ["the reactants' complex", {"point": "saddle 3", "what": "Between the two ends of its descents, Si9–O16 forms.", "unstable_mode_per_cm": "104i", "that_mode_mostly_changes": ["Si9–O16"], "free_energy_at_25_C_kJ_per_mol": {"ωB97M-V": 33.5, "PBE0-D3(BJ)": 34.8, "r²SCAN-D4": 30.2, "LC-ωPBE-D3(BJ)": 38.3, "ωB97M-V in C-PCM": 33.7}, "energy_without_thermal_terms_by_ωB97M-V_kJ_per_mol": -35.1, "note": "By ωB97M-V, with the thermal terms, it lies under a neighbouring minimum, and so is no barrier from that side.", "centre": "Si9", "centre's_charge": 1.91, "centre's_neighbours": [{"atoms": "Si9–O8", "group": "O(Si), which leaves", "length_ang": 1.684, "bond_order": 0.64, "charge": -1.03, "hydrogen_bonds_accepted": 0}, {"atoms": "Si9–O10", "group": "OH", "length_ang": 1.644, "bond_order": 0.75, "charge": -0.91, "hydrogen_bonds_accepted": 0, "angle_from_the_leaving_atom": 101}, {"atoms": "Si9–O11", "group": "OH", "length_ang": 1.657, "bond_order": 0.71, "charge": -0.87, "hydrogen_bonds_accepted": 1, "angle_from_the_leaving_atom": 97}, {"atoms": "Si9–O12", "group": "O(Si)", "length_ang": 1.647, "bond_order": 0.69, "charge": -1.02, "hydrogen_bonds_accepted": 0, "angle_from_the_leaving_atom": 101}, {"atoms": "Si9–O16", "group": "OH₂", "length_ang": 2.254, "bond_order": 0.22, "charge": -0.74, "hydrogen_bonds_accepted": 0, "angle_from_the_leaving_atom": 177}]}, {"point": "intermediate 2", "what": "an adduct", "molecules": "Si₃H₈O₁₀ + 3 H₂O", "free_energy_at_25_C_kJ_per_mol": {"ωB97M-V": 34.7, "PBE0-D3(BJ)": 35.0, "r²SCAN-D4": 30.1, "LC-ωPBE-D3(BJ)": 38.1, "ωB97M-V in C-PCM": 35.8}, "energy_without_thermal_terms_by_ωB97M-V_kJ_per_mol": -37.0, "centre": "Si9", "centre's_charge": 1.9, "centre's_neighbours": [{"atoms": "Si9–O8", "group": "O(Si), which leaves", "length_ang": 1.701, "bond_order": 0.61, "charge": -1.03, "hydrogen_bonds_accepted": 0}, {"atoms": "Si9–O10", "group": "OH", "length_ang": 1.653, "bond_order": 0.74, "charge": -0.91, "hydrogen_bonds_accepted": 0, "angle_from_the_leaving_atom": 98}, {"atoms": "Si9–O11", "group": "OH", "length_ang": 1.667, "bond_order": 0.7, "charge": -0.87, "hydrogen_bonds_accepted": 1, "angle_from_the_leaving_atom": 94}, {"atoms": "Si9–O12", "group": "O(Si)", "length_ang": 1.657, "bond_order": 0.67, "charge": -1.02, "hydrogen_bonds_accepted": 0, "angle_from_the_leaving_atom": 98}, {"atoms": "Si9–O16", "group": "OH₂", "length_ang": 2.073, "bond_order": 0.3, "charge": -0.71, "hydrogen_bonds_accepted": 0, "angle_from_the_leaving_atom": 177}]}, {"point": "saddle 4", "what": "Between the two ends of its descents, Si9–O8 breaks and H27 moves from O13 to O15.", "unstable_mode_per_cm": "181i", "that_mode_mostly_changes": ["O8–Si9"], "free_energy_at_25_C_kJ_per_mol": {"ωB97M-V": 98.1, "PBE0-D3(BJ)": 96.2, "r²SCAN-D4": 88.9, "LC-ωPBE-D3(BJ)": 102.4, "ωB97M-V in C-PCM": 109.4}, "energy_without_thermal_terms_by_ωB97M-V_kJ_per_mol": 32.7, "centre": "Si9", "centre's_charge": 1.91, "centre's_neighbours": [{"atoms": "Si9–O8", "group": "O(Si), which leaves", "length_ang": 2.372, "bond_order": 0.2, "charge": -1.11, "hydrogen_bonds_accepted": 0}, {"atoms": "Si9–O10", "group": "OH", "length_ang": 1.639, "bond_order": 0.77, "charge": -0.91, "hydrogen_bonds_accepted": 0, "angle_from_the_leaving_atom": 79}, {"atoms": "Si9–O11", "group": "OH", "length_ang": 1.658, "bond_order": 0.71, "charge": -0.9, "hydrogen_bonds_accepted": 1, "angle_from_the_leaving_atom": 78}, {"atoms": "Si9–O12", "group": "O(Si)", "length_ang": 1.634, "bond_order": 0.69, "charge": -1.02, "hydrogen_bonds_accepted": 0, "angle_from_the_leaving_atom": 87}, {"atoms": "Si9–O13", "group": "OH", "length_ang": 1.69, "bond_order": 0.63, "charge": -0.87, "hydrogen_bonds_accepted": 1, "angle_from_the_leaving_atom": 177}], "other_changing_bonds": [{"atoms": "O13–H27", "length_ang": 1.568, "bond_order": 0.17}, {"atoms": "O15–H27", "length_ang": 1.024, "bond_order": 0.66}], "other_imaginary_modes_counted_as_real_per_cm": ["14i"]}, "the products' complex"], "barrier_at_25_C_kJ_per_mol": {"ωB97M-V": 103.2, "PBE0-D3(BJ)": 104.9, "r²SCAN-D4": 98.9, "LC-ωPBE-D3(BJ)": 104.3, "ωB97M-V in C-PCM": 114.3}}, "net_reaction": {"about": "That bond's reaction with the neutral reagent, between separate molecules in the continuum with no explicit water, each at 1 mol/L but for water, which is pure. Against eight measured equilibria, ωB97M-V's net reactions are 28 kJ/mol (109%) too favourable for the four in which HF replaces a borate's OH, and 6 (47%) off on average for the rest.", "smiles": "O + O[Si]1(O)O[Si](O)(O)O[Si](O)(O)O1 >> O[Si](O)(O)O[Si](O)(O)O[Si](O)(O)O", "free_energy_at_25_C_kJ_per_mol": {"ωB97M-V": 20.5, "PBE0-D3(BJ)": 18.6, "r²SCAN-D4": 15.7, "LC-ωPBE-D3(BJ)": 23.6, "CCSD(T)": 23.6, "ωB97M-V in C-PCM": 18.5}, "energy_without_thermal_terms_by_ωB97M-V_kJ_per_mol": -15.9}, "other_saddles_or_held_points": {"about": "These are the structures' own B3LYP-D4 energies, with no thermal terms, above the reactants' complex. None is on the paths above.", "list": [{"between": ["the reactants' complex", "the products' complex"], "is_a_saddle": true, "energy_kJ_per_mol": 110.8, "changing_bonds_ang": ["O–Si 1.84", "O–H 1.81", "O–H 1.45", "O–H 1.06"]}]}, "starts_in_the_search": 9844, "series": ["Rings of O and Si(OH)₂, in which what changes is the ring's size", "Si(OH)₂–O in the ring Si(OH)₂O(Si(OH)₂O)₂ with each etchant"], "structures_ang": {"the separate cluster": ["O -1.365 0.629 2.575", "Si -0.656 -0.377 1.513", "O -0.654 -1.864 2.163", "O 0.905 0.008 1.212", "Si 1.761 0.361 -0.142", "O 2.488 1.808 -0.048", "O 3.003 -0.659 -0.368", "O 0.673 0.294 -1.368", "Si -0.931 -0.030 -1.479", "O -1.759 1.186 -2.164", "O -1.233 -1.283 -2.465", "O -1.417 -0.318 0.061", "H -1.578 1.537 2.313", "H -1.453 -2.209 2.589", "H 1.957 2.606 0.093", "H 2.837 -1.610 -0.444", "H -1.753 2.063 -1.753", "H -0.822 -2.143 -2.287"], "the reactants' complex": ["O -2.212 -1.200 -1.421", "Si -1.083 -1.254 -0.253", "O -1.271 -2.662 0.521", "O 0.435 -1.104 -0.860", "Si 1.583 0.074 -0.818", "O 2.071 0.475 -2.304", "O 2.893 -0.404 0.017", "O 0.855 1.337 -0.052", "Si -0.437 1.427 0.950", "O 0.049 1.645 2.483", "O -1.460 2.608 0.481", "O -1.265 0.031 0.761", "O -2.241 1.485 -2.118", "O 1.922 -0.395 2.604", "O 0.523 -2.797 2.568", "O -0.007 1.278 -3.775", "H -2.359 -0.293 -1.783", "H -0.647 -2.819 1.274", "H 1.339 0.766 -2.920", "H 2.731 -0.458 0.991", "H 0.747 0.996 2.745", "H -1.199 3.539 0.547", "H -3.010 1.853 -2.581", "H -2.127 2.040 -1.320", "H 2.561 -0.405 3.334", "H 1.439 -1.255 2.666", "H 1.153 -3.530 2.471", "H 0.078 -2.964 3.416", "H -0.266 0.618 -4.437", "H -0.795 1.370 -3.188"], "saddle 1": ["O 2.630 -1.657 0.948", "Si 2.541 -0.576 -0.278", "O 3.987 -0.588 -1.043", "O 2.251 0.929 0.359", "Si 0.924 1.860 0.154", "O 0.142 2.123 1.577", "O 1.335 3.338 -0.406", "O -0.121 1.067 -0.779", "Si -0.290 -0.403 -1.603", "O -0.771 -1.811 -0.782", "O -0.023 -0.390 -3.258", "O 1.379 -0.866 -1.339", "O -2.056 -0.042 -1.806", "O -1.583 0.141 2.236", "O -3.223 0.121 0.455", "O 0.005 -1.970 1.771", "H 1.771 -1.839 1.397", "H 4.795 -0.625 -0.511", "H 0.565 2.640 2.279", "H 1.942 3.402 -1.158", "H -0.227 -2.806 2.204", "H -0.824 -0.239 -3.779", "H -2.226 0.806 -2.243", "H -2.766 0.087 -0.479", "H -0.973 0.907 2.084", "H -1.010 -0.674 2.152", "H -3.739 0.943 0.494", "H -2.409 0.138 1.324", "H -1.727 -1.963 -0.795", "H -0.301 -2.054 0.826"], "intermediate 1": ["O 2.574 -1.532 1.059", "Si 2.480 -0.580 -0.271", "O 3.951 -0.600 -0.988", "O 2.247 0.998 0.169", "Si 0.885 1.884 -0.012", "O 0.178 2.197 1.445", "O 1.229 3.342 -0.656", "O -0.192 1.023 -0.837", "Si -0.405 -0.497 -1.560", "O -0.150 -0.581 -3.218", "O -0.899 -1.829 -0.620", "O 1.269 -0.986 -1.237", "O -2.125 -0.149 -1.822", "O -1.478 0.331 2.293", "O -3.277 0.288 0.529", "O -0.073 -1.801 1.888", "H 1.708 -1.717 1.491", "H 4.377 -1.454 -1.153", "H 0.626 2.759 2.096", "H 1.810 3.392 -1.430", "H 0.774 -0.770 -3.434", "H -1.861 -1.949 -0.612", "H -2.280 0.599 -2.415", "H -2.877 0.175 -0.388", "H -0.856 1.083 2.051", "H -0.935 -0.531 2.208", "H -3.754 1.133 0.510", "H -2.231 0.315 1.558", "H -0.321 -2.587 2.401", "H -0.394 -1.957 0.952"], "saddle 2": ["O -3.086 0.820 1.169", "Si -2.509 1.017 -0.343", "O -3.655 1.877 -1.111", "O -2.266 -0.449 -1.049", "Si -0.889 -1.331 -1.156", "O -0.779 -2.121 -2.577", "O -0.882 -2.529 -0.048", "O 0.350 -0.285 -0.938", "Si 0.563 1.447 -0.180", "O 0.917 3.013 0.468", "O 1.676 1.652 -1.408", "O -1.066 1.754 -0.364", "O -1.143 -0.907 2.189", "O 2.502 -1.377 -1.225", "O 0.965 0.620 1.257", "O 2.838 -1.382 1.306", "H -2.533 0.220 1.721", "H -3.494 2.173 -2.019", "H -0.698 -1.606 -3.394", "H -0.979 -2.194 0.873", "H 0.222 3.375 1.033", "H 2.093 2.525 -1.371", "H -1.121 -1.193 3.114", "H -0.320 -0.383 2.043", "H 1.508 -0.831 -1.149", "H 3.148 -0.799 -1.666", "H 1.244 1.244 1.946", "H 2.485 -2.186 1.717", "H 2.129 -0.698 1.403", "H 2.780 -1.466 -0.241"], "the products' complex": ["O -1.078 -2.606 -1.167", "Si -1.637 -1.348 -0.291", "O -3.206 -1.591 0.069", "O -1.444 0.042 -1.113", "Si -0.506 1.179 -1.813", "O -0.729 2.595 -1.043", "O -0.890 1.328 -3.394", "O 1.059 0.710 -1.814", "Si 0.513 -0.952 1.956", "O 0.348 -1.399 3.518", "O 1.760 -1.764 1.301", "O -0.869 -1.239 1.137", "O -1.249 2.341 1.625", "O 1.578 -1.945 -1.411", "O 2.575 1.693 0.111", "O 0.825 0.651 1.951", "H -0.119 -2.552 -1.396", "H -3.854 -1.654 -0.648", "H -0.938 2.565 -0.077", "H -1.817 1.466 -3.638", "H 0.230 -2.338 3.729", "H 1.796 -1.860 0.316", "H -1.238 3.147 2.166", "H -2.113 1.929 1.794", "H 2.258 -2.368 -1.956", "H 1.515 -1.006 -1.710", "H 1.676 1.104 -1.127", "H 3.443 1.266 0.168", "H 2.051 1.324 0.862", "H 0.061 1.283 1.899"], "saddle 3": ["O -1.444 -2.315 -0.308", "Si -0.418 -1.861 0.858", "O 0.067 -3.263 1.539", "O -1.125 -0.889 1.976", "Si -0.750 0.627 2.500", "O -1.931 1.667 2.076", "O -0.580 0.666 4.120", "O 0.683 0.994 1.837", "Si 1.522 0.472 0.475", "O 3.066 0.480 1.040", "O 1.028 1.690 -0.534", "O 0.832 -1.006 0.243", "O 0.776 -0.980 -3.114", "O -1.752 -0.380 -2.137", "O -1.703 1.924 -0.653", "O 2.645 -0.109 -1.392", "H -1.640 -1.642 -1.013", "H 0.592 -3.226 2.352", "H -2.008 1.829 1.103", "H -1.368 0.662 4.683", "H 3.138 0.715 1.978", "H 1.443 1.733 -1.407", "H 0.868 -0.579 -3.991", "H -0.126 -0.725 -2.806", "H -1.831 0.483 -1.659", "H -2.498 -0.417 -2.755", "H -2.056 2.733 -1.054", "H -0.720 2.011 -0.683", "H 3.292 -0.810 -1.221", "H 2.000 -0.484 -2.054"], "intermediate 2": ["O -1.470 -2.366 -0.311", "Si -0.421 -1.932 0.846", "O 0.090 -3.346 1.482", "O -1.118 -1.006 2.010", "Si -0.805 0.541 2.472", "O -2.013 1.548 2.038", "O -0.727 0.514 4.103", "O 0.596 0.958 1.774", "Si 1.494 0.442 0.424", "O 2.996 0.497 1.111", "O 0.963 1.684 -0.554", "O 0.798 -1.048 0.223", "O 0.869 -0.860 -3.086", "O -1.703 -0.422 -2.154", "O -1.743 1.886 -0.671", "O 2.597 -0.079 -1.251", "H -1.640 -1.691 -1.021", "H 0.622 -3.323 2.291", "H -2.046 1.762 1.073", "H -0.755 1.352 4.587", "H 2.978 0.735 2.049", "H 1.368 1.763 -1.429", "H 0.977 -0.376 -3.918", "H -0.054 -0.667 -2.790", "H -1.818 0.438 -1.678", "H -2.422 -0.470 -2.803", "H -2.094 2.694 -1.077", "H -0.758 1.975 -0.687", "H 3.247 -0.778 -1.076", "H 1.991 -0.423 -1.977"], "saddle 4": ["O 1.158 -2.232 -1.345", "Si 1.088 -1.046 -0.208", "O 0.548 -1.778 1.139", "O 2.544 -0.364 0.015", "Si 2.916 1.217 0.437", "O 3.896 1.158 1.767", "O 3.998 1.770 -0.685", "O 1.574 2.039 0.593", "Si -0.553 1.570 -0.344", "O -0.084 2.864 -1.234", "O -0.924 1.761 1.260", "O 0.045 0.096 -0.719", "O -2.099 1.303 -0.975", "O -1.873 -0.787 1.949", "O -2.936 -1.075 -0.427", "O -1.597 -2.769 -1.805", "H 1.622 -2.052 -2.178", "H -0.322 -1.502 1.514", "H 3.470 0.968 2.615", "H 3.665 1.905 -1.584", "H 0.797 3.149 -0.929", "H -0.100 1.955 1.744", "H -2.749 2.018 -0.912", "H -2.629 -1.106 0.536", "H -1.663 0.176 1.947", "H -2.314 -0.980 2.791", "H -2.676 -0.135 -0.737", "H -2.381 -1.762 -0.964", "H -1.799 -3.682 -1.547", "H -0.622 -2.682 -1.716"]}, "run_times": ["search by a learned potential (OrbMol-v2) plus a model of solvation (30 atoms): 944 s on 32 vCPUs (AMD EPYC).", "convergence of saddles, with the descents to their ends, by B3LYP-D4 in C-PCM water, in PySCF, 5 runs (30 atoms): 912 to 1,110 s each on 16 vCPUs (AMD EPYC, Intel Xeon).", "relaxation of the lowest candidates by B3LYP-D4 in C-PCM water, in PySCF, 4 runs (30 atoms): 510 to 672 s each on 16 vCPUs (AMD EPYC, Intel Xeon).", "vibrations by B3LYP-D4 in C-PCM water, in PySCF, 8 runs (30 atoms): 728 to 1,129 s each on 32 vCPUs (AMD EPYC, Intel Xeon).", "def2-TZVPD single points in PySCF, in four functionals in SMD water, and in ωB97M-V also in C-PCM and a vacuum, 9 runs (30 atoms): 931 to 1,191 s each on 8 vCPUs (AMD EPYC, Intel Xeon).", "search by a learned potential (OrbMol-v2) plus a model of solvation, 3 runs (12 to 21 atoms): 208 to 370 s each on 16 vCPUs (AMD EPYC).", "relaxation of the lowest candidates by B3LYP-D4 in C-PCM water, in PySCF, 2 runs (18 to 21 atoms): 307 to 318 s each on 8 vCPUs (AMD EPYC, Intel Xeon).", "vibrations by B3LYP-D4 in C-PCM water, in PySCF, 2 runs (18 to 21 atoms): 347 to 571 s each on 16 vCPUs (AMD EPYC).", "relaxation of the lowest candidates by B3LYP-D4 in C-PCM water, in PySCF, 2 runs (3 to 12 atoms): 17 to 133 s each on 4 vCPUs (AMD EPYC).", "vibrations by B3LYP-D4 in C-PCM water, in PySCF, 2 runs (3 to 12 atoms): 7 to 235 s each on 4 vCPUs (AMD EPYC, Intel Xeon).", "search by a learned potential (OrbMol-v2) plus a model of solvation (3 atoms): 10 s on 4 vCPUs (AMD EPYC).", "def2-TZVPD single points in PySCF, in four functionals in SMD water, and in ωB97M-V also in C-PCM and a vacuum, 4 runs (3 to 21 atoms): 18 to 960 s each on 4 vCPUs (AMD EPYC)."]}